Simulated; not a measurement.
{"formula": "CsSnCl3", "space_group": "Pm-3m", "property": "formation and cohesive energy", "units": {"formation energy": "eV per atom", "cohesive energy": "eV per atom"}, "notes": ["These energies are for 0 K, without zero-point motion, and without spin–orbit coupling unless their method names it.", "The starting structure is a calculated one from the Materials Project, with 5 atoms in the primitive cell.", "A method without structure_from relaxed the crystal itself. Its time sums all of its runs on this crystal, with any search of magnetic orders. A method with structure_from starts from that ground state, whose runs its time leaves out, and so does one with relaxed_again_from, which then relaxes the crystal by its own method. Runs on elements and free atoms, which many crystals share, are mostly left out too. Machines differ, so like runs' times can differ severalfold. K-points are counted before symmetry."], "calculated": {"the local density approximation": [{"method": "LDA", "program": "our DFT code", "notes": ["Its PAW files were made for PBE, and in tests two programs' LDA formation energies typically differed by 0.01 eV per atom, and by 0.02 in oxides."], "values": {"formation energy": -1.609}, "vCPU_hours": 0.047, "longest_run": "Our DFT code, LDA single point with band energies (5 atoms, 128 k-points, bands at 48 k-points): 9 s on 4 vCPUs (Intel Xeon)"}], "GGAs": [{"method": "BLYP", "program": "our DFT code", "values": {"formation energy": -1.52}, "vCPU_hours": 0.042, "longest_run": "Our DFT code, BLYP relaxation (5 atoms, 256 k-points, 3 steps): 11 s on 4 vCPUs (Intel Xeon)"}, {"method": "PBE", "program": "VASP 6.6.1", "values": {"formation energy": -1.485}}, {"method": "PBE", "program": "our DFT code", "values": {"formation energy": -1.493}, "vCPU_hours": 0.044, "longest_run": "Our DFT code, PBE relaxation (5 atoms, 256 k-points, 4 steps): 11 s on 4 vCPUs (Intel Xeon)"}, {"method": "PBEsol", "program": "our DFT code", "values": {"formation energy": -1.494}, "vCPU_hours": 0.042, "longest_run": "Our DFT code, PBEsol single point with band energies (5 atoms, 128 k-points, bands at 48 k-points): 10 s on 4 vCPUs (Intel Xeon)"}, {"method": "PBEsol", "program": "VASP 6.6.1", "values": {"formation energy": -1.486}}, {"method": "revPBE", "program": "our DFT code", "values": {"formation energy": -1.427}, "vCPU_hours": 0.048, "longest_run": "Our DFT code, revPBE relaxation (5 atoms, 256 k-points, 4 steps): 16 s on 4 vCPUs (Intel Xeon)"}, {"method": "RPBE", "program": "our DFT code", "values": {"formation energy": -1.442}, "vCPU_hours": 0.047, "longest_run": "Our DFT code, RPBE relaxation (5 atoms, 256 k-points, 4 steps): 12 s on 4 vCPUs (Intel Xeon)"}], "GGAs with dispersion forces": [{"method": "BEEF-vdW", "program": "VASP 6.6.1", "values": {"formation energy": -1.63}}, {"method": "optB86b-vdW", "program": "VASP 6.6.1", "values": {"formation energy": -1.648}}, {"method": "optB88-vdW", "program": "VASP 6.6.1", "values": {"formation energy": -1.692}}, {"method": "PBE+D3", "program": "our DFT code", "values": {"formation energy": -1.592}, "vCPU_hours": 0.054, "longest_run": "Our DFT code, PBE+D3 relaxation (5 atoms, 256 k-points, 4 steps): 16 s on 4 vCPUs (Intel Xeon)"}, {"method": "rev-vdW-DF2", "program": "VASP 6.6.1", "values": {"formation energy": -1.615}}, {"method": "revPBE+D3", "program": "our DFT code", "values": {"formation energy": -1.6}, "vCPU_hours": 0.048, "longest_run": "Our DFT code, revPBE+D3 relaxation (5 atoms, 256 k-points, 4 steps): 16 s on 4 vCPUs (Intel Xeon)"}, {"method": "rVV10", "program": "VASP 6.6.1", "values": {"formation energy": -1.654}}, {"method": "vdW-DF-cx", "program": "VASP 6.6.1", "values": {"formation energy": -1.599}}, {"method": "vdW-DF2", "program": "VASP 6.6.1", "values": {"formation energy": -1.729}}, {"method": "vdW-DF3-opt2", "program": "VASP 6.6.1", "values": {"formation energy": -1.63}}], "meta-GGAs": [{"method": "LAK", "program": "VASP 6.6.1", "values": {"formation energy": -1.707}}, {"method": "MS2", "program": "VASP 6.6.1", "values": {"formation energy": -1.516}}, {"method": "r²SCAN", "program": "our DFT code", "values": {"formation energy": -1.636, "cohesive energy": 3.2}, "vCPU_hours": 0.037, "longest_run": "Our DFT code, r²SCAN single point with band energies (5 atoms, 128 k-points, bands at 48 k-points): 8 s on 4 vCPUs (Intel Xeon)"}, {"method": "r²SCAN", "program": "VASP 6.6.1", "values": {"formation energy": -1.633, "cohesive energy": 3.18}}, {"method": "r²SCAN", "program": "ABINIT 10.8.3", "values": {"formation energy": -1.635}}, {"method": "r²SCAN+D3", "program": "our DFT code", "values": {"formation energy": -1.689}, "vCPU_hours": 0.053, "longest_run": "Our DFT code, r²SCAN+D3 relaxation (5 atoms, 256 k-points, 4 steps): 12 s on 4 vCPUs (Intel Xeon)"}, {"method": "r²SCAN+D4", "program": "our DFT code", "values": {"formation energy": -1.673}, "vCPU_hours": 0.046, "longest_run": "Our DFT code, r²SCAN+D4 single point with band energies (5 atoms, 128 k-points, bands at 48 k-points): 10 s on 4 vCPUs (Intel Xeon)"}, {"method": "r²SCAN+rVV10", "program": "our DFT code", "values": {"formation energy": -1.697, "cohesive energy": 3.33}, "vCPU_hours": 0.043, "longest_run": "Our DFT code, r²SCAN+rVV10 relaxation (5 atoms, 108 k-points, 5 steps): 8 s on 4 vCPUs (Intel Xeon 6975P-C)"}, {"method": "SCAN", "program": "VASP 6.6.1", "values": {"formation energy": -1.626}}, {"method": "r²SCAN+rVV10, corrected for spin–orbit coupling", "program": "our DFT code", "structure_from": "r²SCAN+rVV10", "spin_orbit_shift_from": {"formation energy": "r²SCAN+rVV10+SOC in our DFT code"}, "values": {"formation energy": -1.691}, "vCPU_hours": 0.0078, "H100_GPU_hours": 0.00091, "longest_run": "Our DFT code, r²SCAN+rVV10+SOC single point with band energies (5 atoms, 5×5×5 k-mesh, bands at 6 k-points): 7 s on 4 vCPUs (Intel Xeon 6975P-C)"}, {"method": "r²SCAN, corrected for spin–orbit coupling", "program": "our DFT code", "structure_from": "r²SCAN", "spin_orbit_shift_from": {"formation energy": "r²SCAN+SOC in our DFT code"}, "values": {"formation energy": -1.63}, "vCPU_hours": 0.052, "longest_run": "Our DFT code, r²SCAN+SOC single point with band energies (5 atoms, 5×5×5 k-mesh, bands at 6 k-points): 19 s on 4 vCPUs (Intel Xeon)"}], "hybrid functionals": [{"method": "B3LYP", "program": "our DFT code", "values": {"formation energy": -1.567}, "vCPU_hours": 0.29, "longest_run": "Our DFT code, B3LYP relaxation (5 atoms, 54 k-points, 5 steps): 30 s on 16 vCPUs (Intel Xeon)"}, {"method": "HSE06", "program": "our DFT code", "values": {"formation energy": -1.508}, "vCPU_hours": 0.22, "longest_run": "Our DFT code, HSE06 single point with band energies (5 atoms, 5×5×5 k-mesh, bands at 1 k-point): 17 s on 16 vCPUs (Intel Xeon)"}, {"method": "HSE06", "program": "VASP 6.6.1", "values": {"formation energy": -1.499}}, {"method": "HSE06+D3", "program": "our DFT code", "values": {"formation energy": -1.638}, "vCPU_hours": 0.18, "longest_run": "Our DFT code, HSE06+D3 relaxation (5 atoms, 54 k-points, 2 steps): 15 s on 16 vCPUs (Intel Xeon)"}, {"method": "HSEsol", "program": "our DFT code", "values": {"formation energy": -1.519}, "vCPU_hours": 0.23, "longest_run": "Our DFT code, HSEsol relaxation (5 atoms, 54 k-points, 4 steps): 31 s on 16 vCPUs (AMD EPYC)"}, {"method": "PBE0", "program": "our DFT code", "values": {"formation energy": -1.515}, "vCPU_hours": 0.19, "longest_run": "Our DFT code, PBE0 relaxation (5 atoms, 54 k-points, 4 steps): 18 s on 16 vCPUs (Intel Xeon)"}, {"method": "r²SCAN0", "program": "our DFT code", "values": {"formation energy": -1.612}, "vCPU_hours": 0.22, "longest_run": "Our DFT code, r²SCAN0 single point (5 atoms, 5×5×5 k-mesh): 15 s on 16 vCPUs (Intel Xeon)"}, {"method": "r²SCANh", "program": "our DFT code", "values": {"formation energy": -1.627}, "vCPU_hours": 0.23, "longest_run": "Our DFT code, r²SCANh single point with band energies (5 atoms, 5×5×5 k-mesh, bands at 1 k-point): 17 s on 16 vCPUs (Intel Xeon)"}, {"method": "HSE06, corrected for spin–orbit coupling", "program": "our DFT code", "structure_from": "HSE06", "spin_orbit_shift_from": {"formation energy": "r²SCAN+SOC in our DFT code"}, "values": {"formation energy": -1.501}, "vCPU_hours": 0.14, "longest_run": "Our DFT code, HSE06+SOC single point with band energies (5 atoms, 3×3×3 k-mesh, bands at 1 k-point): 23 s on 16 vCPUs (AMD EPYC)"}]}, "without_a_value": [{"methods": ["AM05 in VASP"], "why": "It ran, and gave no value of this that we count. Its report says: Elemental Cl couldn't be calculated in AM05, so there is no formation energy."}, {"methods": ["revTPSS in VASP"], "why": "Our set-up doesn't run it."}, {"methods": ["r²SCAN-L in VASP"], "why": "Our set-up doesn't run it."}, {"methods": ["OFR2 in VASP"], "why": "Our set-up doesn't run it."}]}